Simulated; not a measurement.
{"formula": "Mg3InSn2", "space_group": "Cmmm", "property": "relaxed structure and formation energy", "method": {"name": "r²SCAN", "program": "dft", "known_error": "On alloys and other crystals with few anions or none in our tests, it missed measured formation enthalpies by 0.05 eV per atom and volumes by 1.5% on average. Its competing phases and elements may have used any of our builds. Put on one zero, their energies agreed within 0.13 meV per atom in nine of ten, but about one magnetic run in fifty ended in another state."}, "notes": ["A learned potential took the relaxation's first steps, and DFT finished it. No distortion of lower symmetry was looked for, except any that an order of spins or orbitals brings, so the crystal may be unstable against one.", "The values with spin–orbit coupling rest on a further run, with no atom moved. All the others leave it out.", "The hull is built from a list of measured and predicted phases of these elements, in the same method. Most of those were relaxed by a learned potential and then loosely by DFT, which in a few left the potential's cell as it was.", "The states at the Fermi level are averaged over about 0.1 eV.", "A label such as Mg1 counts that element's sites, in the structure's order.", "The formation energy is relative to hcp Mg, tetragonal In and grey Sn.", "Our list of phases has no other structure of this formula, so none was compared.", "r²SCAN puts grey tin, the reference for Sn, about 0.1 eV per atom too far below white tin, the metal (against the real difference in Mehl et al., arXiv:2010.07168). So a metal's formation energy can be about 0.1 eV too high for each Sn atom, as our fit to measured intermetallics also finds, with a wide scatter. That changes its energy above the hull only where elemental Sn is a competing phase."], "structure": {"cell": {"a": 4.66, "b": 13.923, "c": 4.286}, "sites": [["Mg", "2a", 0, 0, 0], ["Mg", "4i", 0, 0.3327, 0], ["In", "2c", 0.5, 0, 0.5], ["Sn", "4j", 0, 0.1638, 0.5]], "relaxed_in": "r²SCAN", "before_relaxation": {"source": "a calculated one from the Alexandria database", "space_group": "Cmmm", "cell": {"a": 4.589, "b": 14.806, "c": 4.212}, "sites": [["Mg", "2a", 0, 0, 0], ["Mg", "4i", 0, 0.332, 0], ["In", "2c", 0.5, 0, 0.5], ["Sn", "4j", 0, 0.1644, 0.5]]}}, "values": {"formation_energy_eV_per_atom": -0.102, "energy_above_hull_meV_per_atom": 93, "cohesive_energy_eV_per_atom": 2.44, "band_gap_eV": 0.0, "states_at_fermi_level_per_eV_per_atom": 0.39, "unenhanced_sommerfeld_coefficient_mJ_per_K2_per_mol_of_atoms": 0.91, "density_g_per_cm3": 5.08, "volume_Å3_per_atom": 23.17, "magnetic_order": "none", "formation_energy_with_spin_orbit_eV_per_atom": -0.102, "band_gap_with_spin_orbit_eV": 0.0, "states_at_fermi_level_with_spin_orbit_per_eV_per_atom": 0.39, "dimensions_of_bonding": 3, "is_polar": false, "nearest_neighbours_Å": {"Mg–Sn": 3.13, "Mg–In": 3.17}, "neighbours": {"Mg1": "4 Sn at 3.13 Å, 4 In at 3.17 Å and 4 Mg at 3.29 Å", "Mg2": "2 In at 3.17 Å, 6 Sn (4 at 3.17 and 2 at 3.18 Å) and 4 Mg (2 at 3.28 and 2 at 3.29 Å) [cuboctahedron]", "In": "8 Mg at 3.17 Å and 4 Sn at 3.26 Å [cuboctahedron]", "Sn": "8 Mg (2 at 3.13, 4 at 3.17 and 2 at 3.18 Å), 2 In at 3.26 Å and 2 Sn at 3.34 Å [cuboctahedron]"}, "lowest_mixture_of_other_formulas": [{"formula": "Mg2Sn", "space_group": "Fm-3m", "share_of_atoms": 0.75, "formation_energy_eV_per_atom": -0.26, "structure_is_from": "the Materials Project"}, {"formula": "In", "share_of_atoms": 0.167}, {"formula": "Sn", "share_of_atoms": 0.083}], "energy_above_that_mixture_meV_per_atom": 93}, "notes_on_the_results": {"notes": ["The relaxed crystal is itself among the listed phases, one from Alexandria.", "No moments survive from a start with parallel spins."]}, "run_times": {"relaxation_and_ground_state": ["The learned potential PET-MAD, first guess at the structure, which DFT may not use (6 atoms): 17 s on 4 vCPUs (AMD EPYC).", "r²SCAN single point, 4 runs (6 atoms): from 9 s (216 k-points, light settings) to 14 s (216 k-points, spin-polarised, light settings) on 4 vCPUs (AMD EPYC), summing to 47 s.", "r²SCAN relaxation (6 atoms, 270 k-points, 6 steps): 20 s on 4 vCPUs (AMD EPYC).", "r²SCAN relaxation (6 atoms, 648 k-points, 4 steps): 10 s on 16 vCPUs (AMD EPYC).", "r²SCAN single point with band energies (6 atoms, 336 k-points, bands at 261 k-points): 9 s on 16 vCPUs (AMD EPYC).", "r²SCAN single point with density of states (6 atoms, 189 k-points, 1,512-point k-mesh for the density of states): 15 s on 4 vCPUs (AMD EPYC).", "r²SCAN+SOC single point with density of states (6 atoms, 189 k-points, 1,512-point k-mesh for the density of states): 18 s on 16 vCPUs (AMD EPYC).", "Together these used 16 vCPU-minutes."]}}